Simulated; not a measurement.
{"formula": "TaCo3Zn2", "space_group": "Cmmm", "property": "orbital make-up of the electronic states", "method": {"name": "r²SCAN, with Löwdin's projections of the states", "program": "our DFT code", "known_error": "In our tests on 61 crystals, our DFT code and VASP agreed within 0.05 eV on a centre and 1 point on a share nine times in ten, but another choice of orbitals often changes a share by 10 to 60% of itself, and typically moves a centre by 0.1 eV, or by 0.3 for an early metal's d and 0.7 for a metal's p."}, "notes": ["Our DFT code projects the states on free atoms' orbitals, made orthogonal by Löwdin's method, and our own script averages over energy, so counts and shares are approximate.", "A shell's centre is the mean energy of the middle 80% of its filled states, over all its element's atoms, and its marks are the means around their 10% and 90% points. Its count includes its share of the bonds, so a formally empty shell has one too.", "In our tests against measurement (in arXiv:1505.05245 and arXiv:2007.11150), r²SCAN put the d states of Zn and Cd 1.6 to 3.2 eV too high.", "Energies are from the Fermi level, and states are counted down to −12 eV, or −17 for Ta 5d and Zn 3d. A shell may have gaps between its marks, so its centre is a mean and needn't be a level. Weight in a distant band can pull a mark far out, and the centre too.", "Densities of states are of both spins, and are converged to about 5%, except beside narrow peaks and in dips. Those at the Fermi level are averaged over about 0.1 eV, so beside a steep edge they take in its tail.", "The rest of the states lies in shells that aren't named, such as most elements' outer s, or in no orbital, as between the atoms. Most metals' empty p shells aren't projected on, so their neighbours' counts and shares take in part of that weight.", "These states are calculated without spin–orbit coupling, which would split Ta 5d.", "The remaining notes are on the crystal's structure and ground state.", "r²SCAN puts the magnetic metals Cr, Fe and Co too low in energy beside many of their compounds, so one that has been made can seem unstable, most of all where that element is among its competing phases.", "r²SCAN can give a metal moments that are too large, or that the real one lacks, and can choose the wrong order."], "values": {"filled_shells": {"Ta 5d": {"electrons_per_atom": 4.3, "centre_eV": -3.1, "lower_mark_eV": -5.6, "upper_mark_eV": -1.3}, "Co 3d": {"electrons_per_atom": 8.0, "centre_eV": -2.17, "lower_mark_eV": -3.9, "upper_mark_eV": -0.9}, "Zn 3d": {"electrons_per_atom": 9.9, "centre_eV": -7.35, "lower_mark_eV": -7.7, "upper_mark_eV": -6.7}}, "states_at_the_fermi_level_per_eV_per_atom": 0.3, "mean_states_per_eV_per_atom_in_ranges_from_the_fermi_level": {"−1.5 to 0 eV": 0.99, "−0.3 to 0 eV": 0.32, "0 to 0.3 eV": 0.31, "0 to 1.5 eV": 0.63}, "shares_at_the_fermi_level_percent": {"Co 3d": 60, "Ta 5d": 13, "Zn 3d": 2, "the rest": 26}, "states_at_the_fermi_level_per_eV_per_atom_of_its_element": {"Ta 5d": 0.23, "Co 3d": 0.36, "Zn 3d": 0.014}}, "structure": {"cell": {"a": 4.21, "b": 12.616, "c": 5.668}, "sites": [["Ta", "4i", 0, 0.1593, 0], ["Co", "4k", 0, 0, 0.263], ["Co", "8n", 0, 0.331, 0.2506], ["Zn", "2b", 0.5, 0, 0], ["Zn", "2c", 0.5, 0, 0.5], ["Zn", "4j", 0, 0.1685, 0.5]], "relaxed_in": "r²SCAN", "starting_structure": "a calculated one from the Alexandria database"}, "ground_state": {"method": "r²SCAN", "program": "our DFT code", "energy_above_hull_meV_per_atom": 43, "magnetic_order": "antiferromagnetic"}, "notes_on_the_results": {"notes": ["Within 1.5 eV of the Fermi level the density of states, per eV and atom and averaged over about 0.1 eV, is highest (1.62) at −1.40 eV. Within 1.5 eV of the Fermi level it is lowest (0.30) at the Fermi level."]}, "run_times": {"this_property": ["Our DFT code, r²SCAN single point with density of states (12 atoms, 486 k-points, 3,468-point k-mesh for the density of states, spin-polarised): 4.0 min on 16 vCPUs (AMD EPYC)."]}}